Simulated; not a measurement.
{"material": "amorphous Sr₀.₈Nb₀.₂O₁.₃ on GaN", "family": "amorphous insulators on GaN and silicon carbide", "design": {"channel": "GaN", "host": "Sr", "guest": "Nb", "share": 0.2, "nitrogen": 0}, "what": "one periodic stack of amorphous Sr₀.₈Nb₀.₂O₁.₃ and GaN(0001), with two interfaces", "formula": "Ga120Nb10Sr40H18N120O74", "method": "Quenched from the melt with the learned potential PET-MAD, and partly relaxed in r²SCAN with the channel's inner planes held. The barriers use this stack's line-up, HSE06 edges for the channel, and dielectric-dependent PBE0 edges for the vibrating glass. The channel is two mirrored halves, whose backs are capped with hydrogen and face each other across a gap.", "check_against_measurements": {"summary": "Barriers for holes were compared with 18 photoemission values from three groups, mostly of simple oxides on GaN. A change of insulator within one group's values was 0.63 eV off, against 1.03 eV for predicting no change, but among the metal oxides alone it was hardly better than predicting no change. Barriers for electrons failed the same check (1.6 eV off, no better than no change), and oxynitrides, the interface's own dipole and the other properties are unchecked.", "properties": {"barrier for holes": {"bar": "missed, with an error in a change of 0.63 eV, where 0.5 was allowed and predicting no change gives 1.03", "least_change_taken_as_resolved": "0.65 eV"}}, "failed": {"barrier for electrons": "an error in a change of 1.63 eV, against a bar of 0.50 and 1.60 for predicting no change"}}, "known_limit": "Against 12 measured cases on GaN and SiC, ten of this method's conduction edges were within about 0.8 eV, as often high as low. MgO's was about 3 eV too low, and that of an oxide of Al and Ti 1.5 eV too high. So a change in the barrier for electrons between insulators was no better than predicting none.", "caveats": ["By our own rule, a cell is partly crystallised if its cations' strongest Bragg peak is over half a perfect crystal's. Glassy ones have 0.15 to 0.4 of it, and some lie between.", "The hybrid's gaps of these glasses can miss those of real films by about 2 eV either way. Silica's is 9.9 eV against a measured 8.9 (Afanas'ev and Stesmans, 2000), and MgO's barriers on GaN are 2.3 eV for holes and 0.1 for electrons, against a measured 1.2 and 2.8 (Supardan and colleagues, 2019)."], "quench_ps": 13.8, "partly_crystallised": false, "strongest_bragg_peak_of_the_cations": 0.354, "barriers_ev": {"electrons": 1.625, "holes": 0.253}, "r2scan_gap_at_one_k_point_ev": 1.2, "largest_force_left_ev_angstrom": 0.145, "structure_from_learned_potential": {"lattice_angstrom": [[9.567, 5.524, 0.0], [-9.567, 5.524, 0.0], [0.0, 0.0, 52.688]], "sites_fractional": [["Ga", 0.9986, 0.4979, 0.5361], ["Ga", 0.1747, 0.8259, 0.5283], ["Ga", 0.0126, 0.0051, 0.5357], ["Ga", 0.1665, 0.3412, 0.5357], ["Ga", 0.3341, 0.6804, 0.5289], ["Ga", 0.3378, 0.1693, 0.5337], ["Ga", 0.5021, 0.5007, 0.5309], ["Ga", 0.6708, 0.8329, 0.5326], ["Ga", 0.4775, 0.9807, 0.5308], ["Ga", 0.663, 0.3316, 0.5255], ["Ga", 0.8319, 0.666, 0.5345], ["Ga", 0.8313, 0.1639, 0.536], ["N", 0.1585, 0.6548, 0.518], ["N", 0.328, 0.0026, 0.5183], ["N", 0.1737, 0.1767, 0.5218], ["N", 0.3354, 0.5081, 0.5215], ["N", 0.5087, 0.8358, 0.5187], ["N", 0.4978, 0.3331, 0.5186], ["N", 0.6695, 0.6678, 0.5197], ["N", 0.8396, 0.0007, 0.5225], ["N", 0.6549, 0.1566, 0.5224], ["N", 0.8329, 0.4989, 0.5213], ["N", 0.0039, 0.8303, 0.522], ["N", 0.9952, 0.3313, 0.522], ["Ga", 0.1647, 0.6641, 0.4817], ["Ga", 0.333, 0.0017, 0.4819], ["Ga", 0.1673, 0.1683, 0.4845], ["Ga", 0.3324, 0.4996, 0.4836], ["Ga", 0.5021, 0.8335, 0.482], ["Ga", 0.4977, 0.3327, 0.4819], ["Ga", 0.6674, 0.6671, 0.4831], ["Ga", 0.8351, 0.0006, 0.4845], ["Ga", 0.6663, 0.1636, 0.4832], ["Ga", 0.8364, 0.5028, 0.4833], ["Ga", 0.9996, 0.8337, 0.4839], ["Ga", 0.9999, 0.3334, 0.4847], ["N", 0.0, 0.5, 0.4711], ["N", 0.1667, 0.8333, 0.4711], ["N", 0.0, 0.0, 0.4711], ["N", 0.1667, 0.3333, 0.4711], ["N", 0.3333, 0.6667, 0.4711], ["N", 0.3333, 0.1667, 0.4711], ["N", 0.5, 0.5, 0.4711], ["N", 0.6667, 0.8333, 0.4711], ["N", 0.5, 0.0, 0.4711], ["N", 0.6667, 0.3333, 0.4711], ["N", 0.8333, 0.6667, 0.4711], ["N", 0.8333, 0.1667, 0.4711], ["Ga", 0.0, 0.5, 0.4339], ["Ga", 0.1667, 0.8333, 0.4339], ["Ga", 0.0, 0.0, 0.4339], ["Ga", 0.1667, 0.3333, 0.4339], ["Ga", 0.3333, 0.6667, 0.4339], ["Ga", 0.3333, 0.1667, 0.4339], ["Ga", 0.5, 0.5, 0.4339], ["Ga", 0.6667, 0.8333, 0.4339], ["Ga", 0.5, 0.0, 0.4339], ["Ga", 0.6667, 0.3333, 0.4339], ["Ga", 0.8333, 0.6667, 0.4339], ["Ga", 0.8333, 0.1667, 0.4339], ["N", 0.1667, 0.6667, 0.4218], ["N", 0.3333, 1.0, 0.4218], ["N", 0.1667, 0.1667, 0.4218], ["N", 0.3333, 0.5, 0.4218], ["N", 0.5, 0.8333, 0.4218], ["N", 0.5, 0.3333, 0.4218], ["N", 0.6667, 0.6667, 0.4218], ["N", 0.8333, 1.0, 0.4218], ["N", 0.6667, 0.1667, 0.4218], ["N", 0.8333, 0.5, 0.4218], ["N", 0.0, 0.8333, 0.4218], ["N", 1.0, 0.3333, 0.4218], ["Ga", 0.1667, 0.6667, 0.3846], ["Ga", 0.3333, 1.0, 0.3846], ["Ga", 0.1667, 0.1667, 0.3846], ["Ga", 0.3333, 0.5, 0.3846], ["Ga", 0.5, 0.8333, 0.3846], ["Ga", 0.5, 0.3333, 0.3846], ["Ga", 0.6667, 0.6667, 0.3846], ["Ga", 0.8333, 1.0, 0.3846], ["Ga", 0.6667, 0.1667, 0.3846], ["Ga", 0.8333, 0.5, 0.3846], ["Ga", 0.0, 0.8333, 0.3846], ["Ga", 1.0, 0.3333, 0.3846], ["N", 0.0, 0.5, 0.3725], ["N", 0.1667, 0.8333, 0.3725], ["N", 0.0, 0.0, 0.3725], ["N", 0.1667, 0.3333, 0.3725], ["N", 0.3333, 0.6667, 0.3725], ["N", 0.3333, 0.1667, 0.3725], ["N", 0.5, 0.5, 0.3725], ["N", 0.6667, 0.8333, 0.3725], ["N", 0.5, 0.0, 0.3725], ["N", 0.6667, 0.3333, 0.3725], ["N", 0.8333, 0.6667, 0.3725], ["N", 0.8333, 0.1667, 0.3725], ["Ga", 0.0, 0.5, 0.3353], ["Ga", 0.1667, 0.8333, 0.3353], ["Ga", 0.0, 0.0, 0.3353], ["Ga", 0.1667, 0.3333, 0.3353], ["Ga", 0.3333, 0.6667, 0.3353], ["Ga", 0.3333, 0.1667, 0.3353], ["Ga", 0.5, 0.5, 0.3353], ["Ga", 0.6667, 0.8333, 0.3353], ["Ga", 0.5, 0.0, 0.3353], ["Ga", 0.6667, 0.3333, 0.3353], ["Ga", 0.8333, 0.6667, 0.3353], ["Ga", 0.8333, 0.1667, 0.3353], ["N", 0.1667, 0.6667, 0.3232], ["N", 0.3333, 1.0, 0.3232], ["N", 0.1667, 0.1667, 0.3232], ["N", 0.3333, 0.5, 0.3232], ["N", 0.5, 0.8333, 0.3232], ["N", 0.5, 0.3333, 0.3232], ["N", 0.6667, 0.6667, 0.3232], ["N", 0.8333, 1.0, 0.3232], ["N", 0.6667, 0.1667, 0.3232], ["N", 0.8333, 0.5, 0.3232], ["N", 0.0, 0.8333, 0.3232], ["N", 1.0, 0.3333, 0.3232], ["H", 0.3333, 1.0, 0.3038], ["H", 0.1667, 0.1667, 0.3038], ["H", 0.3333, 0.5, 0.3038], ["H", 0.5, 0.8333, 0.3038], ["H", 0.6667, 0.6667, 0.3038], ["H", 0.6667, 0.1667, 0.3038], ["H", 0.8333, 0.5, 0.3038], ["H", 0.0, 0.8333, 0.3038], ["H", 1.0, 0.3333, 0.3038], ["Ga", 0.005, 0.5004, 0.008], ["Ga", 0.1674, 0.8403, 0.0001], ["Ga", 0.9958, 0.9975, 0.9985], ["Ga", 0.1834, 0.3343, 0.0025], ["Ga", 0.322, 0.6559, 0.9983], ["Ga", 0.3309, 0.1793, 0.0025], ["Ga", 0.4858, 0.4822, 0.0016], ["Ga", 0.6607, 0.83, 0.9975], ["Ga", 0.5015, 0.0068, 0.9989], ["Ga", 0.6606, 0.3305, 0.9983], ["Ga", 0.8424, 0.6654, 0.9969], ["Ga", 0.8342, 0.1712, 0.9979], ["N", 0.1676, 0.6726, 0.0128], ["N", 0.3343, 0.0088, 0.0117], ["N", 0.1568, 0.1588, 0.0139], ["N", 0.3359, 0.5055, 0.0143], ["N", 0.4921, 0.8299, 0.0102], ["N", 0.5038, 0.3315, 0.0145], ["N", 0.6635, 0.6577, 0.0085], ["N", 0.8282, 0.9984, 0.0105], ["N", 0.6693, 0.1704, 0.0119], ["N", 0.8338, 0.4962, 0.0115], ["N", 0.9966, 0.8328, 0.012], ["N", 0.0105, 0.3341, 0.0121], ["Ga", 0.1697, 0.67, 0.0501], ["Ga", 0.3344, 0.0014, 0.049], ["Ga", 0.1647, 0.1644, 0.0504], ["Ga", 0.334, 0.5016, 0.0505], ["Ga", 0.4994, 0.8331, 0.048], ["Ga", 0.5011, 0.333, 0.0506], ["Ga", 0.6668, 0.6661, 0.0478], ["Ga", 0.8327, 0.9996, 0.0481], ["Ga", 0.667, 0.1672, 0.0487], ["Ga", 0.8305, 0.4996, 0.0494], ["Ga", 0.9994, 0.8335, 0.0488], ["Ga", 0.0004, 0.3304, 0.05], ["N", 0.0, 0.5, 0.0614], ["N", 0.1667, 0.8333, 0.0614], ["N", 0.0, 0.0, 0.0614], ["N", 0.1667, 0.3333, 0.0614], ["N", 0.3333, 0.6667, 0.0614], ["N", 0.3333, 0.1667, 0.0614], ["N", 0.5, 0.5, 0.0614], ["N", 0.6667, 0.8333, 0.0614], ["N", 0.5, 0.0, 0.0614], ["N", 0.6667, 0.3333, 0.0614], ["N", 0.8333, 0.6667, 0.0614], ["N", 0.8333, 0.1667, 0.0614], ["Ga", 0.0, 0.5, 0.0986], ["Ga", 0.1667, 0.8333, 0.0986], ["Ga", 0.0, 0.0, 0.0986], ["Ga", 0.1667, 0.3333, 0.0986], ["Ga", 0.3333, 0.6667, 0.0986], ["Ga", 0.3333, 0.1667, 0.0986], ["Ga", 0.5, 0.5, 0.0986], ["Ga", 0.6667, 0.8333, 0.0986], ["Ga", 0.5, 0.0, 0.0986], ["Ga", 0.6667, 0.3333, 0.0986], ["Ga", 0.8333, 0.6667, 0.0986], ["Ga", 0.8333, 0.1667, 0.0986], ["N", 0.1667, 0.6667, 0.1107], ["N", 0.3333, 1.0, 0.1107], ["N", 0.1667, 0.1667, 0.1107], ["N", 0.3333, 0.5, 0.1107], ["N", 0.5, 0.8333, 0.1107], ["N", 0.5, 0.3333, 0.1107], ["N", 0.6667, 0.6667, 0.1107], ["N", 0.8333, 1.0, 0.1107], ["N", 0.6667, 0.1667, 0.1107], ["N", 0.8333, 0.5, 0.1107], ["N", 0.0, 0.8333, 0.1107], ["N", 1.0, 0.3333, 0.1107], ["Ga", 0.1667, 0.6667, 0.1479], ["Ga", 0.3333, 1.0, 0.1479], ["Ga", 0.1667, 0.1667, 0.1479], ["Ga", 0.3333, 0.5, 0.1479], ["Ga", 0.5, 0.8333, 0.1479], ["Ga", 0.5, 0.3333, 0.1479], ["Ga", 0.6667, 0.6667, 0.1479], ["Ga", 0.8333, 1.0, 0.1479], ["Ga", 0.6667, 0.1667, 0.1479], ["Ga", 0.8333, 0.5, 0.1479], ["Ga", 0.0, 0.8333, 0.1479], ["Ga", 1.0, 0.3333, 0.1479], ["N", 0.0, 0.5, 0.16], ["N", 0.1667, 0.8333, 0.16], ["N", 0.0, 0.0, 0.16], ["N", 0.1667, 0.3333, 0.16], ["N", 0.3333, 0.6667, 0.16], ["N", 0.3333, 0.1667, 0.16], ["N", 0.5, 0.5, 0.16], ["N", 0.6667, 0.8333, 0.16], ["N", 0.5, 0.0, 0.16], ["N", 0.6667, 0.3333, 0.16], ["N", 0.8333, 0.6667, 0.16], ["N", 0.8333, 0.1667, 0.16], ["Ga", 0.0, 0.5, 0.1972], ["Ga", 0.1667, 0.8333, 0.1972], ["Ga", 0.0, 0.0, 0.1972], ["Ga", 0.1667, 0.3333, 0.1972], ["Ga", 0.3333, 0.6667, 0.1972], ["Ga", 0.3333, 0.1667, 0.1972], ["Ga", 0.5, 0.5, 0.1972], ["Ga", 0.6667, 0.8333, 0.1972], ["Ga", 0.5, 0.0, 0.1972], ["Ga", 0.6667, 0.3333, 0.1972], ["Ga", 0.8333, 0.6667, 0.1972], ["Ga", 0.8333, 0.1667, 0.1972], ["N", 0.1667, 0.6667, 0.2093], ["N", 0.3333, 1.0, 0.2093], ["N", 0.1667, 0.1667, 0.2093], ["N", 0.3333, 0.5, 0.2093], ["N", 0.5, 0.8333, 0.2093], ["N", 0.5, 0.3333, 0.2093], ["N", 0.6667, 0.6667, 0.2093], ["N", 0.8333, 1.0, 0.2093], ["N", 0.6667, 0.1667, 0.2093], ["N", 0.8333, 0.5, 0.2093], ["N", 0.0, 0.8333, 0.2093], ["N", 1.0, 0.3333, 0.2093], ["H", 0.3333, 1.0, 0.2287], ["H", 0.1667, 0.1667, 0.2287], ["H", 0.3333, 0.5, 0.2287], ["H", 0.5, 0.8333, 0.2287], ["H", 0.6667, 0.6667, 0.2287], ["H", 0.6667, 0.1667, 0.2287], ["H", 0.8333, 0.5, 0.2287], ["H", 0.0, 0.8333, 0.2287], ["H", 1.0, 0.3333, 0.2287], ["O", 0.8055, 0.1684, 0.5697], ["Sr", 0.1063, 0.5421, 0.6684], ["O", 0.8573, 0.4685, 0.6572], ["Sr", 0.9185, 0.613, 0.6063], ["O", 0.3135, 0.5852, 0.8677], ["O", 0.0666, 0.0631, 0.8521], ["Sr", 0.9782, 0.3265, 0.5992], ["Sr", 0.6713, 0.6385, 0.9422], ["O", 0.7019, 0.178, 0.6273], ["Sr", 0.9155, 0.954, 0.6048], ["Sr", 0.221, 0.9396, 0.5851], ["O", 0.6501, 0.823, 0.9627], ["Sr", 0.5472, 0.3058, 0.8795], ["Sr", 0.0556, 0.2053, 0.7277], ["O", 0.0224, 0.0171, 0.9638], ["Sr", 0.6991, 0.8464, 0.7587], ["O", 0.5205, 0.6189, 0.7568], ["Sr", 0.4873, 0.1624, 0.9355], ["Sr", 0.4521, 0.5402, 0.7122], ["Sr", 0.1867, 0.8974, 0.6541], ["O", 0.2749, 0.4259, 0.6641], ["O", 0.858, 0.7399, 0.7422], ["O", 0.1818, 0.8728, 0.7628], ["Nb", 0.632, 0.1079, 0.7442], ["O", 0.4399, 0.8845, 0.8302], ["Sr", 0.0924, 0.5488, 0.8519], ["O", 0.3323, 0.3291, 0.9783], ["O", 0.7482, 0.0536, 0.7271], ["O", 0.6837, 0.3921, 0.61], ["Sr", 0.8936, 0.6397, 0.8933], ["O", 0.0214, 0.5388, 0.5696], ["Sr", 0.2182, 0.5416, 0.9141], ["O", 0.9984, 0.4926, 0.896], ["Nb", 0.1558, 0.2362, 0.6583], ["O", 0.291, 0.3285, 0.8152], ["O", 0.0615, 0.3134, 0.7664], ["O", 0.7216, 0.2737, 0.7622], ["O", 0.0603, 0.0313, 0.7574], ["O", 0.4642, 0.4483, 0.8553], ["O", 0.4003, 0.8969, 0.6695], ["O", 0.9985, 0.1648, 0.6795], ["O", 0.627, 0.9041, 0.6433], ["O", 0.6378, 0.554, 0.898], ["O", 0.8825, 0.668, 0.9628], ["O", 0.6679, 0.7279, 0.6874], ["Sr", 0.2713, 0.8103, 0.7156], ["Sr", 0.2735, 0.529, 0.7628], ["Nb", 0.8848, 0.2821, 0.8953], ["O", 0.8366, 0.164, 0.813], ["Sr", 0.4316, 0.653, 0.825], ["O", 0.1883, 0.5773, 0.807], ["Sr", 0.8443, 0.04, 0.8514], ["O", 0.3396, 0.4095, 0.9033], ["Nb", 0.6852, 0.3433, 0.6444], ["O", 0.9548, 0.677, 0.7902], ["O", 0.0961, 0.2066, 0.624], ["O", 0.7374, 0.317, 0.9085], ["O", 0.4828, 0.7095, 0.9089], ["O", 0.4141, 0.982, 0.6167], ["O", 0.6059, 0.55, 0.8088], ["O", 0.0799, 0.7305, 0.6869], ["Sr", 0.8161, 0.6249, 0.6948], ["Sr", 0.1965, 0.249, 0.9391], ["O", 0.425, 0.0608, 0.8911], ["O", 0.583, 0.1707, 0.6668], ["Sr", 0.2077, 0.3095, 0.8608], ["O", 0.4716, 0.0805, 0.7271], ["O", 0.5754, 0.4149, 0.6574], ["O", 0.1072, 0.7742, 0.9162], ["O", 0.8037, 0.6677, 0.5687], ["Nb", 0.4994, 0.5891, 0.883], ["Sr", 0.5011, 0.9025, 0.8756], ["Sr", 0.8408, 0.7166, 0.8257], ["O", 0.7301, 0.7037, 0.6151], ["Sr", 0.5448, 0.6261, 0.6481], ["O", 0.5628, 0.9728, 0.7691], ["O", 0.1987, 0.0504, 0.9245], ["O", 0.5089, 0.0252, 0.9647], ["Sr", 0.6043, 0.1737, 0.5868], ["O", 0.7582, 0.0806, 0.8925], ["O", 0.4523, 0.5719, 0.6042], ["Nb", 0.6258, 0.6455, 0.5853], ["O", 0.0546, 0.8586, 0.6172], ["O", 0.3889, 0.1622, 0.5668], ["Sr", 0.2681, 0.6262, 0.5902], ["O", 0.9655, 0.2944, 0.8629], ["O", 0.8603, 0.2179, 0.9649], ["Sr", 0.8305, 0.0215, 0.9382], ["O", 0.2738, 0.5983, 0.965], ["Sr", 0.2119, 0.7973, 0.8063], ["Sr", 0.6572, 0.4943, 0.7601], ["Sr", 0.7501, 0.9636, 0.6839], ["O", 0.8837, 0.878, 0.7924], ["O", 0.8929, 0.8301, 0.9222], ["O", 0.0105, 0.2783, 0.9188], ["Sr", 0.4595, 0.2516, 0.6945], ["O", 0.626, 0.4492, 0.7173], ["O", 0.2958, 0.2838, 0.7236], ["O", 0.6419, 0.3621, 0.9646], ["Sr", 0.1778, 0.9562, 0.8785], ["O", 0.0231, 0.7241, 0.8535], ["O", 0.0585, 0.0142, 0.5688], ["Sr", 0.313, 0.1363, 0.754], ["O", 0.1783, 0.8581, 0.9659], ["O", 0.2458, 0.137, 0.6643], ["O", 0.6137, 0.7447, 0.8605], ["Sr", 0.8678, 0.4287, 0.9489], ["O", 0.1806, 0.3793, 0.5698], ["O", 0.5553, 0.2731, 0.8358], ["O", 0.3287, 0.8291, 0.5547], ["O", 0.1099, 0.5568, 0.6229], ["O", 0.2636, 0.5988, 0.7198], ["O", 0.4803, 0.2762, 0.7865], ["Nb", 0.4777, 0.3653, 0.8168], ["Sr", 0.4383, 0.8119, 0.9468], ["Sr", 0.5971, 0.1095, 0.8094], ["O", 0.5216, 0.4758, 0.5648], ["Nb", 0.9896, 0.8334, 0.767], ["O", 0.6357, 0.7996, 0.5677], ["Sr", 0.3231, 0.3148, 0.5924], ["Nb", 0.5333, 0.0046, 0.6444], ["Sr", 0.9385, 0.3894, 0.7892], ["Sr", 0.0414, 0.1451, 0.7976], ["Nb", 0.0664, 0.8771, 0.9398]]}, "structure_after_r2scan": {"lattice_angstrom": [[9.567, 5.524, 0.0], [-9.567, 5.524, 0.0], [0.0, 0.0, 52.688]], "sites_fractional": [["Ga", 0.0018, 0.5036, 0.5359], ["Ga", 0.1766, 0.8275, 0.5293], ["Ga", 0.0134, 0.0076, 0.5354], ["Ga", 0.1667, 0.3436, 0.5352], ["Ga", 0.3339, 0.6794, 0.5299], ["Ga", 0.3393, 0.1705, 0.5342], ["Ga", 0.5032, 0.5021, 0.5312], ["Ga", 0.6704, 0.8353, 0.5326], ["Ga", 0.4778, 0.9823, 0.5311], ["Ga", 0.6638, 0.3327, 0.5265], ["Ga", 0.8323, 0.6683, 0.5344], ["Ga", 0.8345, 0.1671, 0.5363], ["N", 0.1622, 0.6586, 0.518], ["N", 0.3289, 0.0044, 0.5184], ["N", 0.1754, 0.1787, 0.5217], ["N", 0.3372, 0.5094, 0.5212], ["N", 0.5073, 0.8362, 0.5189], ["N", 0.4992, 0.3347, 0.5189], ["N", 0.6694, 0.6701, 0.5197], ["N", 0.8399, 0.0025, 0.5224], ["N", 0.6567, 0.1582, 0.5226], ["N", 0.8329, 0.5007, 0.5213], ["N", 0.0054, 0.8323, 0.5221], ["N", 0.9958, 0.3347, 0.5217], ["Ga", 0.1653, 0.6646, 0.482], ["Ga", 0.3328, 0.0017, 0.4822], ["Ga", 0.1679, 0.1689, 0.4846], ["Ga", 0.3328, 0.5002, 0.4838], ["Ga", 0.5017, 0.8333, 0.4823], ["Ga", 0.4979, 0.3329, 0.4823], ["Ga", 0.6673, 0.6675, 0.4833], ["Ga", 0.8352, 0.001, 0.4847], ["Ga", 0.6662, 0.1638, 0.4836], ["Ga", 0.8361, 0.5026, 0.4835], ["Ga", 0.0002, 0.8338, 0.4842], ["Ga", 0.9998, 0.3339, 0.4847], ["N", 0.0, 0.5, 0.4711], ["N", 0.1667, 0.8333, 0.4711], ["N", 0.0, 0.0, 0.4711], ["N", 0.1667, 0.3333, 0.4711], ["N", 0.3333, 0.6667, 0.4711], ["N", 0.3333, 0.1667, 0.4711], ["N", 0.5, 0.5, 0.4711], ["N", 0.6667, 0.8333, 0.4711], ["N", 0.5, 0.0, 0.4711], ["N", 0.6667, 0.3333, 0.4711], ["N", 0.8333, 0.6667, 0.4711], ["N", 0.8333, 0.1667, 0.4711], ["Ga", 0.0, 0.5, 0.4339], ["Ga", 0.1667, 0.8333, 0.4339], ["Ga", 0.0, 0.0, 0.4339], ["Ga", 0.1667, 0.3333, 0.4339], ["Ga", 0.3333, 0.6667, 0.4339], ["Ga", 0.3333, 0.1667, 0.4339], ["Ga", 0.5, 0.5, 0.4339], ["Ga", 0.6667, 0.8333, 0.4339], ["Ga", 0.5, 0.0, 0.4339], ["Ga", 0.6667, 0.3333, 0.4339], ["Ga", 0.8333, 0.6667, 0.4339], ["Ga", 0.8333, 0.1667, 0.4339], ["N", 0.1667, 0.6667, 0.4218], ["N", 0.3333, 1.0, 0.4218], ["N", 0.1667, 0.1667, 0.4218], ["N", 0.3333, 0.5, 0.4218], ["N", 0.5, 0.8333, 0.4218], ["N", 0.5, 0.3333, 0.4218], ["N", 0.6667, 0.6667, 0.4218], ["N", 0.8333, 1.0, 0.4218], ["N", 0.6667, 0.1667, 0.4218], ["N", 0.8333, 0.5, 0.4218], ["N", 0.0, 0.8333, 0.4218], ["N", 1.0, 0.3333, 0.4218], ["Ga", 0.1667, 0.6667, 0.3846], ["Ga", 0.3333, 1.0, 0.3846], ["Ga", 0.1667, 0.1667, 0.3846], ["Ga", 0.3333, 0.5, 0.3846], ["Ga", 0.5, 0.8333, 0.3846], ["Ga", 0.5, 0.3333, 0.3846], ["Ga", 0.6667, 0.6667, 0.3846], ["Ga", 0.8333, 1.0, 0.3846], ["Ga", 0.6667, 0.1667, 0.3846], ["Ga", 0.8333, 0.5, 0.3846], ["Ga", 0.0, 0.8333, 0.3846], ["Ga", 1.0, 0.3333, 0.3846], ["N", 0.0, 0.5, 0.3725], ["N", 0.1667, 0.8333, 0.3725], ["N", 0.0, 0.0, 0.3725], ["N", 0.1667, 0.3333, 0.3725], ["N", 0.3333, 0.6667, 0.3725], ["N", 0.3333, 0.1667, 0.3725], ["N", 0.5, 0.5, 0.3725], ["N", 0.6667, 0.8333, 0.3725], ["N", 0.5, 0.0, 0.3725], ["N", 0.6667, 0.3333, 0.3725], ["N", 0.8333, 0.6667, 0.3725], ["N", 0.8333, 0.1667, 0.3725], ["Ga", 0.0, 0.5, 0.3353], ["Ga", 0.1667, 0.8333, 0.3353], ["Ga", 0.0, 0.0, 0.3353], ["Ga", 0.1667, 0.3333, 0.3353], ["Ga", 0.3333, 0.6667, 0.3353], ["Ga", 0.3333, 0.1667, 0.3353], ["Ga", 0.5, 0.5, 0.3353], ["Ga", 0.6667, 0.8333, 0.3353], ["Ga", 0.5, 0.0, 0.3353], ["Ga", 0.6667, 0.3333, 0.3353], ["Ga", 0.8333, 0.6667, 0.3353], ["Ga", 0.8333, 0.1667, 0.3353], ["N", 0.1667, 0.6667, 0.3232], ["N", 0.3333, 1.0, 0.3232], ["N", 0.1667, 0.1667, 0.3232], ["N", 0.3333, 0.5, 0.3232], ["N", 0.5, 0.8333, 0.3232], ["N", 0.5, 0.3333, 0.3232], ["N", 0.6667, 0.6667, 0.3232], ["N", 0.8333, 1.0, 0.3232], ["N", 0.6667, 0.1667, 0.3232], ["N", 0.8333, 0.5, 0.3232], ["N", 0.0, 0.8333, 0.3232], ["N", 1.0, 0.3333, 0.3232], ["H", 0.3333, 1.0, 0.3038], ["H", 0.1667, 0.1667, 0.3038], ["H", 0.3333, 0.5, 0.3038], ["H", 0.5, 0.8333, 0.3038], ["H", 0.6667, 0.6667, 0.3038], ["H", 0.6667, 0.1667, 0.3038], ["H", 0.8333, 0.5, 0.3038], ["H", 0.0, 0.8333, 0.3038], ["H", 1.0, 0.3333, 0.3038], ["Ga", 0.0051, 0.5003, 0.0074], ["Ga", 0.1673, 0.8395, 0.0001], ["Ga", 0.9959, 0.9963, 0.9984], ["Ga", 0.1829, 0.334, 0.0019], ["Ga", 0.323, 0.6557, 0.9983], ["Ga", 0.3306, 0.1789, 0.0022], ["Ga", 0.4851, 0.4816, 0.0015], ["Ga", 0.6603, 0.8285, 0.9974], ["Ga", 0.5014, 0.0051, 0.9985], ["Ga", 0.6599, 0.3297, 0.9982], ["Ga", 0.842, 0.6649, 0.9969], ["Ga", 0.8339, 0.1694, 0.9977], ["N", 0.168, 0.6719, 0.0127], ["N", 0.3347, 0.0087, 0.0115], ["N", 0.1569, 0.1588, 0.0138], ["N", 0.3353, 0.504, 0.0143], ["N", 0.4927, 0.8293, 0.0103], ["N", 0.503, 0.331, 0.0145], ["N", 0.6636, 0.657, 0.0087], ["N", 0.8282, 0.9972, 0.0105], ["N", 0.6691, 0.1694, 0.0117], ["N", 0.8335, 0.4955, 0.0115], ["N", 0.997, 0.832, 0.0122], ["N", 0.0098, 0.3336, 0.0118], ["Ga", 0.1695, 0.6699, 0.0499], ["Ga", 0.3345, 0.0017, 0.0487], ["Ga", 0.1647, 0.1645, 0.0501], ["Ga", 0.3339, 0.5014, 0.0504], ["Ga", 0.4993, 0.833, 0.0478], ["Ga", 0.501, 0.333, 0.0504], ["Ga", 0.6666, 0.6659, 0.0477], ["Ga", 0.8325, 0.9994, 0.0479], ["Ga", 0.6668, 0.167, 0.0484], ["Ga", 0.8306, 0.4995, 0.0492], ["Ga", 0.9993, 0.8335, 0.0487], ["Ga", 0.0006, 0.3305, 0.0496], ["N", 0.0, 0.5, 0.0614], ["N", 0.1667, 0.8333, 0.0614], ["N", 0.0, 0.0, 0.0614], ["N", 0.1667, 0.3333, 0.0614], ["N", 0.3333, 0.6667, 0.0614], ["N", 0.3333, 0.1667, 0.0614], ["N", 0.5, 0.5, 0.0614], ["N", 0.6667, 0.8333, 0.0614], ["N", 0.5, 0.0, 0.0614], ["N", 0.6667, 0.3333, 0.0614], ["N", 0.8333, 0.6667, 0.0614], ["N", 0.8333, 0.1667, 0.0614], ["Ga", 0.0, 0.5, 0.0986], ["Ga", 0.1667, 0.8333, 0.0986], ["Ga", 0.0, 0.0, 0.0986], ["Ga", 0.1667, 0.3333, 0.0986], ["Ga", 0.3333, 0.6667, 0.0986], ["Ga", 0.3333, 0.1667, 0.0986], ["Ga", 0.5, 0.5, 0.0986], ["Ga", 0.6667, 0.8333, 0.0986], ["Ga", 0.5, 0.0, 0.0986], ["Ga", 0.6667, 0.3333, 0.0986], ["Ga", 0.8333, 0.6667, 0.0986], ["Ga", 0.8333, 0.1667, 0.0986], ["N", 0.1667, 0.6667, 0.1107], ["N", 0.3333, 1.0, 0.1107], ["N", 0.1667, 0.1667, 0.1107], ["N", 0.3333, 0.5, 0.1107], ["N", 0.5, 0.8333, 0.1107], ["N", 0.5, 0.3333, 0.1107], ["N", 0.6667, 0.6667, 0.1107], ["N", 0.8333, 1.0, 0.1107], ["N", 0.6667, 0.1667, 0.1107], ["N", 0.8333, 0.5, 0.1107], ["N", 0.0, 0.8333, 0.1107], ["N", 1.0, 0.3333, 0.1107], ["Ga", 0.1667, 0.6667, 0.1479], ["Ga", 0.3333, 1.0, 0.1479], ["Ga", 0.1667, 0.1667, 0.1479], ["Ga", 0.3333, 0.5, 0.1479], ["Ga", 0.5, 0.8333, 0.1479], ["Ga", 0.5, 0.3333, 0.1479], ["Ga", 0.6667, 0.6667, 0.1479], ["Ga", 0.8333, 1.0, 0.1479], ["Ga", 0.6667, 0.1667, 0.1479], ["Ga", 0.8333, 0.5, 0.1479], ["Ga", 0.0, 0.8333, 0.1479], ["Ga", 1.0, 0.3333, 0.1479], ["N", 0.0, 0.5, 0.16], ["N", 0.1667, 0.8333, 0.16], ["N", 0.0, 0.0, 0.16], ["N", 0.1667, 0.3333, 0.16], ["N", 0.3333, 0.6667, 0.16], ["N", 0.3333, 0.1667, 0.16], ["N", 0.5, 0.5, 0.16], ["N", 0.6667, 0.8333, 0.16], ["N", 0.5, 0.0, 0.16], ["N", 0.6667, 0.3333, 0.16], ["N", 0.8333, 0.6667, 0.16], ["N", 0.8333, 0.1667, 0.16], ["Ga", 0.0, 0.5, 0.1972], ["Ga", 0.1667, 0.8333, 0.1972], ["Ga", 0.0, 0.0, 0.1972], ["Ga", 0.1667, 0.3333, 0.1972], ["Ga", 0.3333, 0.6667, 0.1972], ["Ga", 0.3333, 0.1667, 0.1972], ["Ga", 0.5, 0.5, 0.1972], ["Ga", 0.6667, 0.8333, 0.1972], ["Ga", 0.5, 0.0, 0.1972], ["Ga", 0.6667, 0.3333, 0.1972], ["Ga", 0.8333, 0.6667, 0.1972], ["Ga", 0.8333, 0.1667, 0.1972], ["N", 0.1667, 0.6667, 0.2093], ["N", 0.3333, 1.0, 0.2093], ["N", 0.1667, 0.1667, 0.2093], ["N", 0.3333, 0.5, 0.2093], ["N", 0.5, 0.8333, 0.2093], ["N", 0.5, 0.3333, 0.2093], ["N", 0.6667, 0.6667, 0.2093], ["N", 0.8333, 1.0, 0.2093], ["N", 0.6667, 0.1667, 0.2093], ["N", 0.8333, 0.5, 0.2093], ["N", 0.0, 0.8333, 0.2093], ["N", 1.0, 0.3333, 0.2093], ["H", 0.3333, 1.0, 0.2287], ["H", 0.1667, 0.1667, 0.2287], ["H", 0.3333, 0.5, 0.2287], ["H", 0.5, 0.8333, 0.2287], ["H", 0.6667, 0.6667, 0.2287], ["H", 0.6667, 0.1667, 0.2287], ["H", 0.8333, 0.5, 0.2287], ["H", 0.0, 0.8333, 0.2287], ["H", 1.0, 0.3333, 0.2287], ["O", 0.8154, 0.1732, 0.57], ["Sr", 0.1303, 0.5537, 0.6704], ["O", 0.8815, 0.3823, 0.6645], ["Sr", 0.9161, 0.6218, 0.6051], ["O", 0.3077, 0.5666, 0.8674], ["O", 0.0571, 0.0435, 0.8545], ["Sr", 0.9891, 0.3581, 0.5991], ["Sr", 0.6667, 0.6314, 0.9414], ["O", 0.6819, 0.1206, 0.6286], ["Sr", 0.9119, 0.9702, 0.6036], ["Sr", 0.2167, 0.9466, 0.5864], ["O", 0.6477, 0.8166, 0.9627], ["Sr", 0.5472, 0.2843, 0.8781], ["Sr", 0.0412, 0.1874, 0.7257], ["O", 0.0183, 0.0092, 0.9638], ["Sr", 0.689, 0.8255, 0.7558], ["O", 0.5033, 0.5989, 0.7566], ["Sr", 0.4848, 0.1527, 0.9346], ["Sr", 0.4343, 0.5166, 0.712], ["Sr", 0.1539, 0.8821, 0.6552], ["O", 0.2815, 0.4199, 0.6644], ["O", 0.8444, 0.7143, 0.7428], ["O", 0.1716, 0.858, 0.7626], ["Nb", 0.6224, 0.0896, 0.7427], ["O", 0.4354, 0.8641, 0.8294], ["Sr", 0.0871, 0.5328, 0.8513], ["O", 0.3309, 0.3274, 0.9779], ["O", 0.7401, 0.0394, 0.725], ["O", 0.7586, 0.3697, 0.6128], ["Sr", 0.889, 0.6254, 0.8929], ["O", 0.0263, 0.5583, 0.5687], ["Sr", 0.2172, 0.5282, 0.9136], ["O", 0.9937, 0.477, 0.8963], ["Nb", 0.1606, 0.2305, 0.657], ["O", 0.2758, 0.3016, 0.8167], ["O", 0.0605, 0.3028, 0.765], ["O", 0.7111, 0.2519, 0.7617], ["O", 0.0443, 0.0108, 0.7558], ["O", 0.4567, 0.4238, 0.8559], ["O", 0.3599, 0.8773, 0.6698], ["O", 0.0017, 0.13, 0.6773], ["O", 0.5763, 0.8473, 0.6469], ["O", 0.6336, 0.5358, 0.898], ["O", 0.8806, 0.6645, 0.963], ["O", 0.6622, 0.7104, 0.6884], ["Sr", 0.253, 0.8024, 0.7164], ["Sr", 0.2609, 0.5285, 0.7616], ["Nb", 0.8811, 0.2665, 0.8947], ["O", 0.8322, 0.1485, 0.812], ["Sr", 0.4234, 0.6323, 0.824], ["O", 0.18, 0.5636, 0.8065], ["Sr", 0.8382, 0.0238, 0.8507], ["O", 0.3352, 0.3952, 0.9038], ["Nb", 0.7177, 0.3045, 0.6476], ["O", 0.9483, 0.6633, 0.7906], ["O", 0.0991, 0.2191, 0.6231], ["O", 0.7324, 0.2998, 0.9081], ["O", 0.4816, 0.693, 0.9086], ["O", 0.3981, 0.941, 0.6152], ["O", 0.5934, 0.5239, 0.809], ["O", 0.0573, 0.7153, 0.6881], ["Sr", 0.8019, 0.5999, 0.6971], ["Sr", 0.1944, 0.2365, 0.9386], ["O", 0.4219, 0.0414, 0.8912], ["O", 0.5816, 0.1359, 0.6682], ["Sr", 0.1986, 0.289, 0.8619], ["O", 0.4616, 0.0652, 0.7262], ["O", 0.6318, 0.4083, 0.6576], ["O", 0.0982, 0.7581, 0.9169], ["O", 0.7991, 0.672, 0.5681], ["Nb", 0.4948, 0.5686, 0.8825], ["Sr", 0.4959, 0.8822, 0.8746], ["Sr", 0.8286, 0.6983, 0.8256], ["O", 0.7275, 0.699, 0.6145], ["Sr", 0.55, 0.6026, 0.6491], ["O", 0.5539, 0.9514, 0.7669], ["O", 0.1922, 0.0354, 0.9243], ["O", 0.5069, 0.0173, 0.9644], ["Sr", 0.6092, 0.1551, 0.5888], ["O", 0.7525, 0.0658, 0.8919], ["O", 0.452, 0.578, 0.6044], ["Nb", 0.6227, 0.6525, 0.5851], ["O", 0.0431, 0.8691, 0.6167], ["O", 0.3919, 0.1661, 0.5673], ["Sr", 0.2987, 0.6791, 0.5964], ["O", 0.9575, 0.2802, 0.8622], ["O", 0.8605, 0.2124, 0.9645], ["Sr", 0.8297, 0.0122, 0.9375], ["O", 0.276, 0.5975, 0.9652], ["Sr", 0.2041, 0.7845, 0.8064], ["Sr", 0.6415, 0.4751, 0.7607], ["Sr", 0.747, 0.9477, 0.6822], ["O", 0.874, 0.8613, 0.7921], ["O", 0.8872, 0.8199, 0.9222], ["O", 0.0079, 0.2596, 0.9176], ["Sr", 0.4584, 0.2339, 0.692], ["O", 0.6019, 0.4247, 0.7181], ["O", 0.276, 0.2534, 0.7178], ["O", 0.6387, 0.3549, 0.9644], ["Sr", 0.1725, 0.94, 0.8789], ["O", 0.0154, 0.7073, 0.8534], ["O", 0.0596, 0.0219, 0.5684], ["Sr", 0.2999, 0.1228, 0.7511], ["O", 0.1763, 0.8535, 0.9661], ["O", 0.2648, 0.1432, 0.6569], ["O", 0.6074, 0.7222, 0.8597], ["Sr", 0.8626, 0.4185, 0.9477], ["O", 0.1797, 0.3874, 0.5686], ["O", 0.5376, 0.2417, 0.8345], ["O", 0.3301, 0.8354, 0.5552], ["O", 0.1146, 0.5891, 0.624], ["O", 0.2523, 0.5911, 0.7178], ["O", 0.4599, 0.2557, 0.7854], ["Nb", 0.462, 0.3389, 0.8166], ["Sr", 0.4388, 0.8061, 0.9452], ["Sr", 0.5898, 0.0861, 0.8075], ["O", 0.5213, 0.4805, 0.5653], ["Nb", 0.9783, 0.8155, 0.7669], ["O", 0.6352, 0.81, 0.568], ["Sr", 0.3124, 0.319, 0.5917], ["Nb", 0.5036, 0.9653, 0.6455], ["Sr", 0.9298, 0.3719, 0.7882], ["Sr", 0.0341, 0.1309, 0.7959], ["Nb", 0.0593, 0.8636, 0.9399]]}, "definitions": "The barrier for holes is the channel's valence edge less the insulator's, and that for electrons is the insulator's conduction edge less the channel's. By our own rule, the glass's valence edge passes over one filled level for every 20 anions, which in oxides usually puts it 0.2 to 0.7 eV under the highest, and with nitrogen can put it further. Its conduction edge passes over up to as many empty levels that are spread over fewer than ten atoms.", "run_times": ["r²SCAN and HSE06 on the channel's crystal (4 atoms): 11 s on 16 vCPUs (Intel Xeon).", "melt, quench and vibrations of the glass with PET-MAD, 6 runs (92 atoms): 644 to 1,434 s each on 4 vCPUs (AMD EPYC, Intel Xeon).", "r²SCAN relaxation of the glass in the DFT code, 6 runs (92 atoms): 172 to 766 s each on 16 vCPUs (AMD EPYC, Intel Xeon).", "levels of the glass in the DFT code, once with HSE06 and twice with dielectric-dependent PBE0, 6 runs (92 atoms): 350 to 508 s each on 16 vCPUs (AMD EPYC, Intel Xeon).", "melt and quench of the insulator on the channel with PET-MAD, 10 runs (292 atoms): 1,254 to 6,199 s each on 16 vCPUs (AMD EPYC).", "r²SCAN relaxation of the stack in the DFT code, 10 runs (382 atoms): 748 to 1,547 s each on 16 vCPUs (Intel Xeon)."]}